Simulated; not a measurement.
{"defect": "Ga in place of Hf", "place": "6.1 Å into the amorphous HfO₂ from interface 1, amorphous InGa₃Zn₂O₈ under amorphous HfO₂", "stack": "amorphous HfO₂ on amorphous InGa₃Zn₂O₈", "series": ["Ga on the Hf site of amorphous HfO₂ in a stack of amorphous HfO₂ on amorphous InGa₃Zn₂O₈, by its depth at interface 1, amorphous InGa₃Zn₂O₈ under amorphous HfO₂"], "model": "The clean cell has 260 atoms and is 11.0 × 11.0 Å in the plane. It repeats 14 Å of amorphous InGa₃Zn₂O₈ and 12 Å of amorphous HfO₂, with no vacuum. The periodic stack has 14 Å of amorphous InGa₃Zn₂O₈ and 12 Å of amorphous HfO₂, with two abrupt interfaces and no hydrogen. Both glasses were melted and quenched together, with walls to keep their cations from mixing, on the learned potential NEP89, and then annealed on the learned potential PET-MAD, while a restraint kept the layers from polarising along the normal. This one was chosen from 8 that r²SCAN relaxed, by their energies, gaps, built-in fields and odd coordinations. It was quenched as InGaZnO₄, and Ga then replaced half of the In, evenly in depth and on the sites with fewer neighbours. r²SCAN aged it by keeping whichever of 601 local disturbances lowered it, and relaxed its atoms and its period at a fixed area. The glass rearranged on that replacement, with atoms moving by up to 2.3 Å, so a site may have other neighbours than in the InGaZnO₄ stack. It is one model of many possible local structures.", "method": "Plane-wave PAW DFT in our DFT code, with waves that fade out about a cutoff of 510 eV and end at 561, the one k-point (¼, ¼, ¼) and 0.01 eV of Gaussian smearing. The meta-GGA r²SCAN and the screened hybrid HSE06 each relaxed all the atoms, at a fixed lattice. The learned potential PET-MAD, which knows no charge, relaxed 44 starts near this site and proposed 16 forms. Rough neutral single points, and then the relaxed states' orbitals, suggested which charges could be stable with the Fermi level between about 0.3 and 4.5 eV on HSE06's scale below. No charge past ±4 was tried, nor past ±2 in a cell that differs from the clean one only by an O atom or an added H. r²SCAN relaxed the likeliest forms, and some that were built by rule, with the charge +1, 0 or −1. In each charge that it held, it also relaxed any new form among the lowest two that another learned potential found from those forms and 32 or more distortions. That search had two rounds, whose starts and forms are counted together, repeats included. The second had more and other distortions, and handed up to twice as many forms to r²SCAN. HSE06 relaxed the lowest of them and further starts, with the charge +3, +2, +1, 0 or −1. Each charge's lowest state was then solved again, in every functional, with a free spin and a search for lower electronic states. A charge counts only if it stays at the defect. Its periodic images are removed by this study's own solution of Komsa and Pasquarello's model, with a Gaussian charge and a fitted dipole between layers of calculated permittivity, lined up at the far atoms. As a check, HSE06 relaxed each state again in a cell of twice the area, without that search. A layer's band edges are calculated apart, in the same functional on a k-mesh, and lined up by the potential at its inner atoms. They are the bulk material's, and lack a thin layer's confinement, though a monolayer's are those of the lone sheet. A crystal's have r²SCAN's shift from spin–orbit coupling, which nothing else has, and a glass's lie in the tails of its bands. No energy has vibrations or temperature.", "known_errors": "Against 10 measured levels of dangling bonds at Si and SiC under SiO₂, HSE06 was 0.58 eV off on average (28% of the gap). That failed our check, as it did no better between like cases than predicting no change. On Si its +1/0 levels were on average 0.31 eV too low (28%), and its 0/−1 levels 0.13 eV too high (12%). On SiC those of a C adatom over a second-layer C, which may not be the measured centre, were 2.01 eV too high (62%). Against 46 measured levels of main-group defects in bulk crystals, placed in the middle of such stacks' channels, HSE06 gave a value for 43, and was 0.13 eV off on average (7% of the gap). That missed our marks, but beat predicting no change between like cases. Against 24 measured levels of transition metals placed likewise, HSE06 was 0.18 eV off on average (13% of the gap). That passed our check. Against 9 measured levels in insulators, which are less surely assigned, HSE06 gave a value for 7, and was 0.54 eV off on average (8% of the insulator's calculated gap), mostly too low. That missed our marks, but beat predicting no change between like cases. Against 36 measured valence offsets at insulators, HSE06 was 0.73 eV off on average (36% of their size), mostly too low. That missed our marks, but beat predicting no change between like cases. HSE06's isotropic hyperfine couplings were a median of 22% from 9 measured ones. That missed our marks, but beat predicting no change between like cases. A 4×4 k-mesh moved r²SCAN's formation energies of seven defects by up to 0.03 eV (about 1%) in a stack on Si that is 12 Å wide, and a Si vacancy's by 0.18 eV (about 5%) in one of 11 Å. The search for forms had one round unless the method says two, and it can miss a lower one, above all in a glass. After one round, a harder search put some charge over 0.1 eV lower in r²SCAN in 18 of 70 random defects, by 0.55 eV on average (19% of those formation energies) and up to 1.3. After two, a third round did so in 8 of 50 others, by 0.47 eV on average (23% of those formation energies) and up to 1.0. A state with fewer than two unpaired electrons had our DFT code's light search for lower electronic states, and its standard one lowered none of 180 such states. In 139 defects, VASP's r²SCAN levels on the same structures differed by 0.02 eV on average (0.8% of the first layer's HSE06 gap).", "notes": ["In HSE06 these atoms have left their sites in the clean stack, by up to 1.8 Å: in charge +2 and +1, O239. The energies and levels of such a charge include that rearrangement.", "In HSE06's charge +2 and +1 the stack's own anions have bonded to each other (O239–O248), which takes two holes. A level that makes such a bond may be the stack's own, and the search reaches it beside only some defects.", "The defect may have further levels in its own layer's wider gap, since a charge whose orbital lies in the bands of amorphous InGa₃Zn₂O₈ can't be kept on it here.", "A level within about 1 eV of an edge of amorphous HfO₂ may be that of a carrier which the glass traps by itself, beside the defect.", "In HSE06 the valence band of amorphous HfO₂ reaches into the gap of amorphous InGa₃Zn₂O₈, to 0.52 eV, so a level or a Fermi level under that lies in that band.", "In the cell of twice the area, the stack rearranged far from the defect in charge +2 and +1, so that gives no check."], "conventions": "Edges, levels and orbitals count from each functional's own valence edge of amorphous InGa₃Zn₂O₈, where that layer comes nearest to the defect. A formation energy has the Fermi level there, and exchanges atoms with α-Ga and hcp Hf. A solid element has its r²SCAN structure, a dense k-mesh, and no spin unless it's Cr, Mn, Fe, Co or Ni. A hybrid's energy for a metal is a doubtful zero, as the program often warned there of an unstable state, and its search lowered Co and Ni by 0.1 to 0.3 eV an atom. Atoms keep their numbers in the clean stack. The near atoms' places count from the defect's centre, with z across the layers. Each is at its periodic image nearest that, so a bond may cross the cell's edge. An IAO charge is an atom's charge in our DFT code's intrinsic atomic orbitals. A distortion includes any shift of whole layers against each other, which so small a cell can exaggerate.", "the_site_in_the_clean_stack_in_HSE06": {"atoms": [{"atom": "Hf180", "bonds_angstrom": ["O 2.092", "O 2.095", "O 2.105", "O 2.156", "O 2.183", "O 2.296", "O 2.305"], "iao_charge": 1.6}]}, "band_edges_eV": {"HSE06": {"amorphous InGa₃Zn₂O₈": {"valence": 0.0, "conduction": 2.86}, "amorphous HfO₂": {"valence": 0.52, "conduction": 6.07}}, "HISS": {"amorphous InGa₃Zn₂O₈": {"valence": 0.0, "conduction": 3.81}, "amorphous HfO₂": {"valence": 0.57, "conduction": 6.93}}, "TASK": {"amorphous InGa₃Zn₂O₈": {"valence": 0.0, "conduction": 2.71}, "amorphous HfO₂": {"valence": 0.37, "conduction": 5.69}}, "r²SCAN": {"amorphous InGa₃Zn₂O₈": {"valence": 0.0, "conduction": 1.71}, "amorphous HfO₂": {"valence": 0.4, "conduction": 4.84}}}, "lowest held charges as the Fermi level rises through the gap of amorphous InGa₃Zn₂O₈": {"HSE06": ["+2", "+1", "−1"], "HISS": ["+2", "+1", "−1"], "TASK": ["+2", "+1", "−1"]}, "charge_transition_levels": [{"charges": "+2/+1", "eV": {"HSE06": 1.45, "HISS": 1.91, "TASK": 0.61}, "against amorphous InGa₃Zn₂O₈": {"in the gap": ["HSE06", "HISS", "TASK"]}, "in_HSE06": {"both_charges_can_be_the_lowest": true, "note": "The two charges differ in their bonds, so the distortion and any relaxation energy include that rebonding, which may have a barrier.", "from the edges of amorphous InGa₃Zn₂O₈, eV": {"over_valence": 1.45, "under_conduction": 1.41}, "from the edges of amorphous HfO₂, eV": {"over_valence": 0.93, "under_conduction": 4.62}, "at the fixed atoms of charge +2": {"vertical_level_eV": 3.14, "relaxation_energy_eV": 1.69}}}, {"charges": "+1/0", "eV": {"HSE06": 2.17, "HISS": 2.59, "TASK": 1.09}, "against amorphous InGa₃Zn₂O₈": {"in the gap": ["HSE06", "HISS", "TASK"]}, "in_HSE06": {"both_charges_can_be_the_lowest": false, "note": "The two charges differ in their bonds, so the distortion and any relaxation energy include that rebonding, which may have a barrier.", "from the edges of amorphous InGa₃Zn₂O₈, eV": {"over_valence": 2.17, "under_conduction": 0.69}, "from the edges of amorphous HfO₂, eV": {"over_valence": 1.65, "under_conduction": 3.9}}}, {"charges": "+1/−1", "eV": {"HSE06": 1.8, "HISS": 2.34, "TASK": 0.76}, "against amorphous InGa₃Zn₂O₈": {"in the gap": ["HSE06", "HISS", "TASK"]}, "in_HSE06": {"both_charges_can_be_the_lowest": true, "note": "The two charges differ in their bonds, so the distortion and any relaxation energy include that rebonding, which may have a barrier.", "from the edges of amorphous InGa₃Zn₂O₈, eV": {"over_valence": 1.8, "under_conduction": 1.06}, "from the edges of amorphous HfO₂, eV": {"over_valence": 1.28, "under_conduction": 4.27}}}, {"charges": "0/−1", "eV": {"HSE06": 1.43, "HISS": 2.08, "TASK": 0.42, "r²SCAN": 0.56}, "against amorphous InGa₃Zn₂O₈": {"in the gap": ["HSE06", "HISS", "TASK", "r²SCAN"]}, "in_HSE06": {"both_charges_can_be_the_lowest": false, "mass_weighted_distortion_angstrom_root_u": 9.8, "note": "The two charges differ in their bonds, so the distortion and any relaxation energy include that rebonding, which may have a barrier.", "from the edges of amorphous InGa₃Zn₂O₈, eV": {"over_valence": 1.43, "under_conduction": 1.43}, "from the edges of amorphous HfO₂, eV": {"over_valence": 0.91, "under_conduction": 4.64}, "at the fixed atoms of charge 0": {"vertical_level_eV": 3.47, "relaxation_energy_eV": 2.04}, "eV in a cell of twice the area": 1.43}}], "U = E(q+1) + E(q−1) − 2E(q), in eV, by q": {"+1": {"HSE06": 0.72, "HISS": 0.69, "TASK": 0.48}, "0": {"HSE06": -0.74, "HISS": -0.51, "TASK": -0.66}}, "charge_states": [{"charge": "+2", "formation_energy_eV": {"HSE06": 4.12, "HISS": 3.4}, "in_HSE06": {"net_spin_moment_mu_B": 1, "atoms": [{"atom": "Ga261", "bonds_angstrom": {"O199": 1.884, "O139": 1.9, "O92": 1.933, "O87": 1.981, "O246": 2.03}, "iao_charge": 1.08}, {"atom": "O239", "bonds_angstrom": {"O248": 1.321, "Hf168": 2.353}, "bond_angles_degrees": [72.1], "iao_charge": -0.13, "iao_charge_in_the_clean_stack": -0.78}, {"atom": "O248", "bonds_angstrom": {"O239": 1.321, "Hf168": 2.316, "Hf164": 2.388, "Hf153": 2.531}, "bond_angles_degrees": [75.1, 92.4, 111.5, 115.5, 121.8, 131.1], "iao_charge": -0.3, "iao_charge_in_the_clean_stack": -0.78}, {"atom": "O89", "bonds_angstrom": {"Hf147": 2.095, "Hf172": 2.135, "Hf174": 2.181}, "bond_angles_degrees": [98.0, 130.3, 131.6], "iao_charge": -0.81, "iao_charge_in_the_clean_stack": -0.81}, {"atom": "Hf173", "bonds_angstrom": {"O139": 2.012, "O136": 2.055, "O229": 2.065, "O64": 2.111, "O210": 2.133, "O243": 2.376}, "iao_charge": 1.58, "iao_charge_in_the_clean_stack": 1.55}, {"atom": "O109", "bonds_angstrom": {"Hf171": 1.946, "Zn60": 1.961, "Hf170": 2.083}, "bond_angles_degrees": [94.9, 131.6, 133.0], "iao_charge": -0.9, "iao_charge_in_the_clean_stack": -0.94}, {"atom": "Hf147", "bonds_angstrom": {"O91": 1.937, "O63": 1.961, "O242": 2.015, "O89": 2.095, "O259": 2.148}, "iao_charge": 1.55, "iao_charge_in_the_clean_stack": 1.51}, {"atom": "Hf146", "bonds_angstrom": {"O84": 1.95, "O64": 2.014, "O73": 2.037, "O229": 2.065, "O198": 2.091}, "iao_charge": 1.53, "iao_charge_in_the_clean_stack": 1.57}], "new_bonds_angstrom": {"O64–Hf173": 2.11, "O87–Ga261": 1.98, "O89–Hf174": 2.18, "O92–Ga261": 1.93, "O139–Ga261": 1.9, "O199–Ga261": 1.88, "O239–O248": 1.32, "O246–Ga261": 2.03}, "broken_bonds_angstrom": {"O89–Hf173": 3.33, "O109–Hf147": 3.28, "Hf146–O239": 3.09}, "largest_move_of_a_host_atom_angstrom": {"within 5 Å": 1.78, "beyond": 0.64}, "hirshfeld_spins": {"O239": 0.63, "O248": 0.28}, "hyperfine_couplings_MHz": [{"atom": "O239", "isotope": "O-17", "isotropic": -51.6, "principal_values": [-283.7, 62.9, 65.9]}, {"atom": "O248", "isotope": "O-17", "isotropic": -25.7, "principal_values": [-130.9, 24.3, 29.5]}, {"atom": "Hf153", "isotope": "Hf-177", "isotropic": 5.3, "principal_values": [3.5, 3.6, 8.7]}, {"atom": "Hf164", "isotope": "Hf-177", "isotropic": 3.9, "principal_values": [2.3, 2.5, 6.9]}], "included_correction_for_periodic_images_eV": 0.09, "near_atoms_angstrom": {"Ga261": [0.02, 0.07, 0.11], "O139": [-0.35, 0.59, -1.68], "O199": [-0.21, -1.33, 1.36], "O87": [1.91, -0.46, 0.36], "O92": [0.49, 1.94, 0.25], "O246": [-1.85, 0.79, 0.43], "Hf167": [-1.23, 2.48, -0.78], "Hf142": [1.75, -1.63, 2.1], "O64": [-1.44, -1.79, -2.43], "O239": [1.0, -3.09, -0.96], "O217": [-2.92, -1.81, 0.27], "O247": [-0.26, 1.99, 2.82], "Hf173": [-1.45, 0.14, -3.3], "O183": [-2.27, -0.24, 2.81], "Hf177": [3.59, 0.22, -0.45], "Hf175": [-2.02, -2.14, 2.12], "O243": [-2.84, 1.47, -1.92], "Hf156": [-2.3, 1.82, 2.33], "O229": [-0.07, -0.87, -4.47], "Hf168": [3.07, -2.83, -2.05], "Hf146": [-0.29, -2.79, -3.74], "O248": [1.55, -4.28, -1.09], "O210": [-0.63, 1.5, -4.72], "O198": [-0.92, -4.28, -2.43], "O73": [1.7, -3.17, -3.53], "Hf170": [3.59, 0.62, -3.65], "O136": [-3.11, -0.49, -4.35], "Hf164": [0.13, 5.05, -2.06], "Hf153": [3.11, -4.82, 0.82], "Hf172": [-4.5, 2.71, -2.59], "Hf174": [-1.22, 3.41, -4.65], "O89": [-3.27, 2.73, -4.33], "Hf171": [-4.6, -1.79, -3.71], "O84": [-1.59, -3.4, -5.06], "O109": [4.95, -0.73, -4.47], "O242": [5.3, 1.72, -3.98], "Zn60": [4.11, -0.76, -6.24], "Hf147": [-4.68, 1.99, -5.69], "O63": [-3.48, 0.92, -6.82], "O259": [4.71, 1.12, -6.81], "O91": [-5.32, 3.64, -6.48]}}}, {"charge": "+1", "formation_energy_eV": {"HSE06": 5.57, "HISS": 5.31}, "in_HSE06": {"net_spin_moment_mu_B": 0, "atoms": [{"atom": "Ga261", "bonds_angstrom": {"O199": 1.884, "O139": 1.892, "O92": 1.942, "O87": 1.965, "O246": 2.025}, "iao_charge": 1.08}, {"atom": "Zn57", "bonds_angstrom": {"O73": 1.877, "O85": 1.887, "O237": 1.901}, "bond_angles_degrees": [98.7, 116.2, 145.0], "iao_charge": 1.51, "iao_charge_in_the_clean_stack": 1.52}, {"atom": "O193", "bonds_angstrom": {"Hf178": 2.084, "Hf144": 2.116, "Hf179": 2.14}, "bond_angles_degrees": [99.6, 101.0, 121.5], "iao_charge": -0.79, "iao_charge_in_the_clean_stack": -0.83}, {"atom": "O89", "bonds_angstrom": {"Hf147": 2.081, "Hf172": 2.144, "Hf174": 2.188}, "bond_angles_degrees": [97.8, 130.9, 131.3], "iao_charge": -0.81, "iao_charge_in_the_clean_stack": -0.81}, {"atom": "Hf173", "bonds_angstrom": {"O139": 2.014, "O136": 2.049, "O229": 2.051, "O64": 2.112, "O210": 2.147, "O243": 2.381}, "iao_charge": 1.57, "iao_charge_in_the_clean_stack": 1.55}, {"atom": "O109", "bonds_angstrom": {"Zn60": 1.948, "Hf171": 1.95, "Hf170": 2.086}, "bond_angles_degrees": [95.2, 130.3, 133.6], "iao_charge": -0.91, "iao_charge_in_the_clean_stack": -0.94}, {"atom": "Hf147", "bonds_angstrom": {"O91": 1.941, "O63": 1.964, "O242": 2.01, "O89": 2.081, "O259": 2.164}, "iao_charge": 1.54, "iao_charge_in_the_clean_stack": 1.51}], "new_bonds_angstrom": {"O64–Hf173": 2.11, "O87–Ga261": 1.97, "O89–Hf174": 2.19, "O92–Ga261": 1.94, "O139–Ga261": 1.89, "O199–Ga261": 1.88, "O239–O248": 1.47, "O246–Ga261": 2.02}, "broken_bonds_angstrom": {"Zn57–O193": 2.65, "O89–Hf173": 3.34, "O109–Hf147": 3.25}, "largest_move_of_a_host_atom_angstrom": {"within 5 Å": 1.53, "beyond": 0.62}, "localised_orbitals": [{"eV": 0.35, "spin": "both", "filling": 1.0, "share_on_the_near_atoms": 0.36, "largest_shares": {"O239": 0.34, "O248": 0.16, "O85": 0.07}}], "included_correction_for_periodic_images_eV": 0.01, "near_atoms_angstrom": {"Ga261": [-0.01, 0.04, 0.11], "O139": [-0.35, 0.6, -1.67], "O199": [-0.26, -1.33, 1.38], "O87": [1.87, -0.47, 0.37], "O92": [0.46, 1.91, 0.27], "O246": [-1.87, 0.77, 0.43], "Hf167": [-1.23, 2.46, -0.78], "Hf142": [1.71, -1.64, 2.09], "O64": [-1.49, -1.77, -2.31], "O239": [0.99, -2.95, -1.28], "O247": [-0.29, 1.99, 2.83], "O217": [-2.99, -1.83, 0.29], "Hf177": [3.54, 0.16, -0.47], "Hf173": [-1.44, 0.1, -3.29], "O183": [-2.31, -0.25, 2.82], "Hf175": [-2.06, -2.15, 2.13], "O243": [-2.83, 1.45, -1.91], "Hf156": [-2.32, 1.81, 2.33], "O229": [-0.02, -0.91, -4.36], "O210": [-0.63, 1.46, -4.73], "Hf170": [3.6, 0.58, -3.66], "O73": [1.77, -3.25, -3.71], "O136": [-3.1, -0.51, -4.31], "Hf172": [-4.49, 2.71, -2.57], "Hf174": [-1.19, 3.4, -4.61], "O89": [-3.25, 2.72, -4.32], "Hf171": [-4.63, -1.82, -3.67], "Hf178": [2.44, 3.92, -4.13], "O109": [4.97, -0.74, -4.51], "Zn57": [2.59, -3.31, -5.39], "O242": [5.32, 1.69, -3.96], "O85": [1.09, -2.9, -6.46], "Zn60": [4.15, -0.75, -6.27], "Hf147": [-4.64, 1.96, -5.66], "O193": [3.64, -5.38, -4.11], "O63": [-3.45, 0.91, -6.81], "Hf179": [5.28, -5.18, -2.75], "O259": [4.75, 1.11, -6.84], "O237": [4.21, -3.68, -6.33], "O91": [-5.27, 3.62, -6.45], "Hf144": [4.71, 5.38, -5.92]}}}, {"charge": "0", "formation_energy_eV": {"HSE06": 7.74, "HISS": 7.9, "r²SCAN": 7.86}, "in_HSE06": {"net_spin_moment_mu_B": 1, "atoms": [{"atom": "Ga261", "bonds_angstrom": {"O139": 1.893, "O199": 1.897, "O87": 1.967, "O92": 1.978, "O246": 2.055}, "iao_charge": 1.08}, {"atom": "O239", "bonds_angstrom": {"Hf168": 2.146, "Hf146": 2.293}, "bond_angles_degrees": [99.2], "iao_charge": -0.45, "iao_charge_in_the_clean_stack": -0.78}, {"atom": "O89", "bonds_angstrom": {"Hf147": 2.07, "Hf172": 2.134, "Hf174": 2.257}, "bond_angles_degrees": [97.2, 128.4, 134.4], "iao_charge": -0.82, "iao_charge_in_the_clean_stack": -0.81}, {"atom": "Hf173", "bonds_angstrom": {"O139": 2.029, "O136": 2.07, "O64": 2.082, "O229": 2.095, "O210": 2.149, "O243": 2.28}, "iao_charge": 1.57, "iao_charge_in_the_clean_stack": 1.55}, {"atom": "O109", "bonds_angstrom": {"Zn60": 1.938, "Hf171": 1.943, "Hf170": 2.08}, "bond_angles_degrees": [95.9, 126.0, 137.0], "iao_charge": -0.9, "iao_charge_in_the_clean_stack": -0.94}, {"atom": "Hf147", "bonds_angstrom": {"O91": 1.957, "O63": 1.965, "O242": 2.012, "O89": 2.07, "O259": 2.201}, "iao_charge": 1.54, "iao_charge_in_the_clean_stack": 1.51}], "new_bonds_angstrom": {"O64–Hf173": 2.08, "O87–Ga261": 1.97, "O89–Hf174": 2.26, "O92–Ga261": 1.98, "O139–Ga261": 1.89, "O199–Ga261": 1.9, "O246–Ga261": 2.06}, "broken_bonds_angstrom": {"O89–Hf173": 3.19, "O109–Hf147": 3.22}, "largest_move_of_a_host_atom_angstrom": {"within 5 Å": 0.72, "beyond": 0.53}, "hirshfeld_spins": {"O239": 0.86}, "hyperfine_couplings_MHz": [{"atom": "O239", "isotope": "O-17", "isotropic": -42.2, "principal_values": [-311.0, 91.9, 92.5]}, {"atom": "O248", "isotope": "O-17", "isotropic": -9.2, "principal_values": [-24.8, -1.6, -1.3]}, {"atom": "O255", "isotope": "O-17", "isotropic": -9.8, "principal_values": [-20.4, -4.5, -4.4]}, {"atom": "Hf146", "isotope": "Hf-177", "isotropic": -11.5, "principal_values": [-12.8, -10.9, -10.7]}], "localised_orbitals": [{"eV": 3.17, "spin": "down", "filling": 0.0, "share_on_the_near_atoms": 0.8, "largest_shares": {"O239": 0.78}}], "included_correction_for_periodic_images_eV": 0.0, "near_atoms_angstrom": {"Ga261": [0.0, 0.0, 0.0], "O139": [-0.37, 0.64, -1.74], "O199": [-0.26, -1.35, 1.31], "O87": [1.88, -0.42, 0.42], "O92": [0.48, 1.9, 0.24], "O246": [-1.86, 0.78, 0.39], "O239": [0.89, -1.96, -1.66], "Hf167": [-1.18, 2.5, -0.82], "Hf142": [1.69, -1.61, 2.1], "O64": [-1.7, -1.7, -2.45], "O247": [-0.28, 1.99, 2.82], "O217": [-2.96, -1.82, 0.24], "Hf177": [3.55, 0.12, -0.47], "O183": [-2.27, -0.24, 2.81], "Hf175": [-2.05, -2.13, 2.09], "Hf173": [-1.56, 0.18, -3.32], "Hf156": [-2.29, 1.81, 2.3], "O243": [-2.83, 1.49, -1.95], "Hf146": [-0.24, -2.7, -3.52], "Hf168": [2.78, -2.91, -2.03], "O229": [-0.12, -0.84, -4.45], "O210": [-0.64, 1.54, -4.71], "Hf170": [3.58, 0.55, -3.65], "O136": [-3.25, -0.41, -4.36], "Hf174": [-1.12, 3.49, -4.55], "Hf172": [-4.48, 2.77, -2.6], "O89": [-3.23, 2.72, -4.32], "Hf171": [-4.72, -1.81, -3.64], "O109": [4.91, -0.78, -4.55], "O242": [5.32, 1.65, -3.93], "Hf147": [-4.6, 1.88, -5.62], "Zn60": [4.04, -0.79, -6.28], "O63": [-3.46, 0.86, -6.85], "O259": [4.75, 1.05, -6.82], "O91": [-5.23, 3.55, -6.42]}}, "change of HSE06's formation energy in a cell of twice the area, eV": 0.05, "higher_forms_without_the_electronic_search": {"HSE06": [{"eV_higher": 0.11, "net_spin_moment_mu_B": 1, "new_bonds_angstrom": {"O64–Hf173": 2.09, "O87–Ga261": 1.91, "O89–Hf174": 2.31, "O139–Ga261": 1.85, "O199–Ga261": 1.9, "O239–Ga261": 1.85}, "broken_bonds_angstrom": {"O89–Hf173": 3.1, "O109–Hf147": 3.13, "Hf154–O217": 2.83}}]}}, {"charge": "−1", "formation_energy_eV": {"HSE06": 9.17, "HISS": 9.98, "r²SCAN": 8.42}, "in_HSE06": {"net_spin_moment_mu_B": 0, "atoms": [{"atom": "Ga261", "bonds_angstrom": {"O139": 1.849, "O239": 1.884, "O199": 1.903, "O87": 1.927}, "bond_angles_degrees": [83.5, 91.6, 96.8, 110.0, 125.4, 140.4], "iao_charge": 1.1}, {"atom": "O89", "bonds_angstrom": {"Hf147": 2.064, "Hf172": 2.13, "Hf174": 2.297}, "bond_angles_degrees": [97.8, 127.3, 134.8], "iao_charge": -0.82, "iao_charge_in_the_clean_stack": -0.81}, {"atom": "Hf173", "bonds_angstrom": {"O136": 2.04, "O139": 2.059, "O64": 2.1, "O229": 2.114, "O210": 2.136, "O243": 2.233}, "iao_charge": 1.56, "iao_charge_in_the_clean_stack": 1.55}, {"atom": "O109", "bonds_angstrom": {"Zn60": 1.925, "Hf171": 1.953, "Hf170": 2.091}, "bond_angles_degrees": [96.0, 121.8, 138.3], "iao_charge": -0.92, "iao_charge_in_the_clean_stack": -0.94}, {"atom": "Hf147", "bonds_angstrom": {"O91": 1.961, "O63": 1.968, "O242": 2.009, "O89": 2.064, "O259": 2.215}, "iao_charge": 1.53, "iao_charge_in_the_clean_stack": 1.51}], "new_bonds_angstrom": {"O64–Hf173": 2.1, "O87–Ga261": 1.93, "O89–Hf174": 2.3, "O139–Ga261": 1.85, "O199–Ga261": 1.9, "O239–Ga261": 1.88}, "broken_bonds_angstrom": {"O89–Hf173": 3.11, "O109–Hf147": 3.13}, "largest_move_of_a_host_atom_angstrom": {"within 5 Å": 0.65, "beyond": 0.54}, "included_correction_for_periodic_images_eV": 0.07, "near_atoms_angstrom": {"Ga261": [0.27, -0.58, -0.55], "O199": [-0.24, -1.43, 1.07], "O139": [-0.38, 0.63, -1.8], "O92": [0.55, 1.96, 0.18], "O87": [1.99, -0.47, 0.3], "O246": [-1.94, 0.81, 0.38], "O239": [0.9, -1.85, -1.79], "Hf167": [-1.12, 2.39, -0.78], "Hf142": [1.67, -1.56, 2.04], "O64": [-1.72, -1.66, -2.4], "O247": [-0.25, 2.01, 2.83], "O217": [-2.98, -1.82, 0.23], "O183": [-2.15, -0.25, 2.81], "Hf175": [-2.0, -2.12, 2.04], "Hf156": [-2.26, 1.79, 2.25], "Hf177": [3.68, 0.18, -0.52], "Hf173": [-1.64, 0.2, -3.37], "O243": [-2.87, 1.44, -1.97], "O229": [-0.2, -0.85, -4.51], "O210": [-0.68, 1.55, -4.72], "Hf170": [3.57, 0.56, -3.67], "O136": [-3.32, -0.44, -4.35], "Hf174": [-1.11, 3.49, -4.5], "Hf172": [-4.5, 2.74, -2.57], "O89": [-3.26, 2.69, -4.3], "Hf171": [-4.83, -1.84, -3.6], "O109": [4.91, -0.74, -4.61], "O242": [5.29, 1.66, -3.93], "Hf147": [-4.62, 1.84, -5.6], "Zn60": [3.98, -0.81, -6.3], "O63": [-3.48, 0.82, -6.85], "O259": [4.72, 1.04, -6.83], "O91": [-5.22, 3.52, -6.42]}}, "change of HSE06's formation energy in a cell of twice the area, eV": 0.05}], "to_add_to_HSE06's_formation_energies_eV": {"with Hf from amorphous HfO₂ that is in equilibrium with the element O": -10.39}, "HSE06's levels beyond that range, without the electronic search, eV": {"+3/+2": -0.18}, "agreement_of_the_functionals": {"formation_energies_of_one_sign": "4 of 4"}, "run_times": ["r²SCAN relaxation in our DFT code, 15 runs (260 atoms): 174 to 2,617 s each on 16 vCPUs (AMD EPYC, AMD EPYC 9755, Intel Xeon, Intel Xeon 6975P-C).", "search of the defect's forms with the learned potential PET-MAD, 2 runs (260 atoms): 293 to 325 s each on 16 vCPUs (AMD EPYC).", "r²SCAN single point with a search for lower states in our DFT code, 3 runs (260 atoms): 201 to 889 s each on 32 vCPUs (AMD EPYC, Intel Xeon).", "r²SCAN rough single points on the proposed forms in our DFT code, 3 runs (260 atoms): 213 to 556 s each on 16 vCPUs (AMD EPYC, Intel Xeon).", "relaxations with a learned potential, and not DFT, 4 runs (260 atoms): 7 to 21 s each on one shared H100.", "r²SCAN relaxation in our DFT code (260 atoms): 20 s on one H100.", "HSE06 relaxation in our DFT code, 7 runs (260 atoms): 405 to 3,543 s each on 32 vCPUs (AMD EPYC, Intel Xeon).", "HSE06 single point with a search for lower states in our DFT code, 5 runs (260 atoms): 1,134 to 3,172 s each on 32 vCPUs (AMD EPYC, Intel Xeon).", "HISS single point with a search for lower states in our DFT code, 4 runs (260 atoms): 78 to 102 s each on one H100.", "HISS single point with a search for lower states in our DFT code (260 atoms): 1,857 s on 32 vCPUs (Intel Xeon).", "TASK single point with a search for lower states in our DFT code, 5 runs (260 atoms): 219 to 400 s each on 32 vCPUs (AMD EPYC, Intel Xeon).", "HSE06 single point with a search for lower states in our DFT code, 2 runs (260 atoms): 74 to 75 s each on one H100.", "HSE06 relaxation in our DFT code (520 atoms): 54 s on one H200.", "HSE06 relaxation in our DFT code, 4 runs (520 atoms): 60 to 267 s each on one H100."]}